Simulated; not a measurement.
{"fragment": "SiCl2N(C(CH3)(NCH(CH3)2))(CH(CH3)2)", "formula": "SiC8H17N2Cl2", "face": "δ-Ni₂Si(100)", "about": "Part of a network of reactions for the thermal atomic layer deposition of Ni2Si on itself. The slab was cut from the crystal at rev-vdW-DF2's lattice (a = 5.016, b = 3.715, c = 7.040 Å), and is 6.9 Å thick, with its lowest 44% of atoms held and Ni outermost. In rev-vdW-DF2 it had the lowest surface energy, by only 1 to 3%, of 57 endings of 9 low-index faces that aren't polar, each in its smallest cell, at chemical potentials midway between those of the film's equilibria with its two neighbouring solids. In rev-vdW-DF2's tests of this slab with Cl, CO and an adatom, a finer k-mesh than the energies' moved an energy of adsorption by up to 0.007 eV (0.5%), a wider cell (where the site was the same) by 0.009 eV (0.7%), and more held layers by 0.07 eV (5.0%), where the percentages are of those energies' mean size. The film is taken to be this form of the crystal, though it may grow in another, or be amorphous.", "method": "Plane-wave PAW DFT. rev-vdW-DF2 made the structures and vibrations, from starts that learned potentials proposed, and r²SCAN+rVV10, optB88-vdW and RPBE are single points on those structures. optB88-vdW is close kin to rev-vdW-DF2, so their agreement shows little, and RPBE has no dispersion, so it binds large fragments too weakly. A star marks what is adsorbed. Each fragment is alone in its cell on a clean face, where a film that grows is crowded and rough. Energies are electronic, with no zero-point energy unless they say so. The slab is Ni72Si36, with its lowest 48 atoms held, in a cell of 1.57 nm² by 25 Å, with a dipole correction. Its k-mesh is 2×2 shifted for structures and 2×2 shifted for energies, which are extrapolated from a Gaussian smearing of 0.2 eV. Each energy had a search for lower electronic states. rev-vdW-DF2's also tested for a magnet, and the other methods have spin only where it found one. Free molecules and solids were relaxed in rev-vdW-DF2 too, in cells and meshes of their own, and each method has one cutoff for them and the slab. Atoms count as bonded within 1.22 times the sum of their covalent radii plus 0.1 Å, and hollows of different stacking aren't told apart. Wavenumbers are with the slab held still, so by the reduced mass the stretch of a bond to one of its atoms is too low, by up to about half where that atom is much the lighter.", "search": "The learned potential PET-MAD relaxed 112 starts, which were made by docking it at random sites. It then tried 96 changes to the lowest. Another learned potential relaxed 144 more starts. DFT relaxed 4 of the proposed structures.", "known_errors": ["Against 9 binding energies of H, O and small molecules on Ru, Rh and Ir, derived from measurements, the mean absolute error was 0.33 eV (29% of the mean size) in rev-vdW-DF2, 0.49 (43%) in r²SCAN+rVV10, 0.33 (29%) in optB88-vdW and 0.29 (25%) in RPBE. In rev-vdW-DF2, all of them were too strong. RPBE's error is mostly that of NH₃ and two alkanes, which it binds too weakly or not at all. In rev-vdW-DF2, 7 differences between them of over 0.2 eV (0.61 on average) were 25% off, and 100% had the right sign. So rev-vdW-DF2 missed our pass mark (0.2 eV and 25%, with differences under 50% off and 85% right in sign). Trends between faces are barely tested. No measured case had a halogen, a precursor or a large ligand, or was on Mo or a compound.", "A random 75 early fragments were searched again, about three times as hard and from another seed. In rev-vdW-DF2 that found a state over 0.1 eV lower (3% of a mean formation energy) in 6 of them, by at most 0.8 eV. The larger ones among them had had about 50 to 65 starts on PET-MAD, where later ones have 112."], "first_starts_that_became_something_else_on_PET-MAD": {"SiClN(C(CH3)(NCH(CH3)2))(CH(CH3)2)* + Cl*": 10, "[CH3][CH]([CH3])[N]1[C]2([CH3])[N]([CH]([CH3])[CH3])[Si]12[Cl]* + Cl*": 6, "SiN(C(CH3)(NCH(CH3)2))(CH(CH3)2)* + 2 Cl*": 3, "[CH3][CH]([CH3])[N]1[C]2([CH3])[N]([CH]([CH3])[CH3])[Si]12([Cl])[Cl]*": 2, "others": 3}, "formation_energy_eV": {"reaction": "8 CH4(g) + 2 NH3(g) + SiH4(g) + 2 HCl(g) → SiCl2N(C(CH3)(NCH(CH3)2))(CH(CH3)2)* + 13.5 H2(g)", "rev-vdW-DF2": 2.23, "r²SCAN+rVV10": 2.76, "optB88-vdW": 2.0, "RPBE": 6.61, "range": "4.61 eV, 136% of their mean size (0.76 eV without RPBE)", "signs": "agree"}, "in_rev-vdW-DF2": {"bonded": "N to 1 Ni; Si to 2 Ni and 1 Si; Cl to 1 Ni", "bonds_to_the_slab_Å": {"N6–Ni(s)": [2.01], "Si28–Ni(s)": [2.23, 2.41], "Si28–Si(s)": [2.92], "Cl30–Ni(s)": [2.28]}, "own_bonds_Å": {"C1–C5": 1.52, "C5–N6": 1.3, "N6–C7": 1.5, "C7–C9": 1.53, "C7–C13": 1.52, "C5–N17": 1.41, "N17–C18": 1.5, "C18–C20": 1.54, "C18–C24": 1.53, "N17–Si28": 1.76, "Si28–Cl29": 2.12, "Si28–Cl30": 2.26}, "bader_charge_e": -0.1, "bader_charges_e": {"C1": 0.01, "C5": 0.98, "N6": -1.07, "C7": 0.31, "C9": 0.02, "C13": 0.01, "N17": -1.42, "C18": 0.32, "C20": 0.01, "C24": 0.01, "Si28": 1.98, "Cl29": -0.74, "Cl30": -0.64}, "work_function_eV": {"clean": 4.96, "with_it": 4.22}, "d_band_centre_of_the_bonded_atoms_when_clean_eV": -1.44, "largest_move_of_a_slab_atom_Å": 0.25, "wavenumbers_cm-1": "38 47 55 60 71 93 106 111 124 136 152 165 176 191 197 202 211 224 232 244 249 266 294 308 341 374 384 438 456 466 477 520 557 591 684 803 832 882 893 902 912 923 930 961 1014 1020 1088 1093 1112 1118 1142 1157 1212 1285 1295 1340 1344 1345 1348 1357 1362 1367 1412 1416 1418 1421 1424 1432 1443 1446 1449 1460 1521 2894 2905 2920 2932 2939 2946 2970 2970 2991 2998 3002 3009 3016 3019 3030 3054 3066", "poses_and_their_eV_above_it_on_the_structures_mesh": [["N to 1 Ni; Si to 2 Ni and 1 Si; Cl to 1 Ni", 0.0], ["N to 1 Ni; Si to 2 Ni and 1 Si; Cl to 1 Ni", 0.03], ["N to 1 Ni (×2); Si to 2 Ni; Cl to 1 Ni", 0.14], ["N to 1 Ni (×2); Si to 2 Ni", 0.16]], "structure_Å": "C1 0.00 0.00 4.36; H2 -0.37 0.99 4.65; H3 -0.75 -0.74 4.66; H4 0.92 -0.20 4.93; C5 0.26 -0.02 2.87; N6 0.43 -1.11 2.17; C7 0.35 -2.39 2.96; H8 0.60 -2.15 4.00; C9 -1.06 -2.96 2.91; H10 -1.34 -3.24 1.88; H11 -1.81 -2.23 3.26; H12 -1.12 -3.86 3.53; C13 1.39 -3.41 2.51; H14 1.14 -3.85 1.54; H15 2.40 -2.95 2.43; H16 1.44 -4.22 3.25; N17 0.32 1.25 2.25; C18 1.53 2.09 2.56; H19 1.55 2.83 1.73; C20 1.49 2.87 3.88; H21 0.56 3.43 4.00; H22 1.64 2.22 4.75; H23 2.32 3.60 3.87; C24 2.80 1.25 2.50; H25 2.85 0.54 3.34; H26 3.68 1.90 2.55; H27 2.86 0.66 1.56; Si28 -1.13 2.01 1.59; Cl29 -1.74 3.62 2.82; Cl30 -2.64 0.52 2.36; Ni(s) 0.62 -1.24 0.18; Si(s) -0.20 0.72 -0.85; Ni(s) -1.11 2.77 -0.50; Ni(s) -2.46 0.67 0.09"}, "run_times": ["a search for a fragment's poses with the learned potential PET-MAD (138 atoms): 2,006 s on 16 vCPUs (Intel Xeon).", "relaxations with a learned potential, and not DFT (138 atoms): 29 s on one shared H100.", "rev-vdW-DF2 relaxation of a slab, 5 runs (108 to 138 atoms): 70 to 576 s each on 16 vCPUs (AMD EPYC, Intel Xeon).", "rev-vdW-DF2 single point on a slab, with a search for lower electronic states, 3 runs (108 to 138 atoms): 65 to 739 s each on 16 vCPUs (AMD EPYC).", "r²SCAN+rVV10 single point on a slab, with a search for lower electronic states, 2 runs (108 to 138 atoms): 233 to 272 s each on 16 vCPUs (AMD EPYC).", "optB88-vdW single point on a slab, with a search for lower electronic states, 2 runs (108 to 138 atoms): 76 to 111 s each on 16 vCPUs (AMD EPYC, Intel Xeon).", "RPBE single point on a slab, with a search for lower electronic states, 2 runs (108 to 138 atoms): 70 to 170 s each on 16 vCPUs (AMD EPYC, Intel Xeon).", "rev-vdW-DF2 force constants of an adsorbate by finite differences in the DFT code, 5 runs (138 atoms): 984 to 3,502 s each on 16 vCPUs (AMD EPYC, Intel Xeon)."]}